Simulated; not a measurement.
{"formula": "BaRh12B6", "space_group": "R-3m", "property": "optical response and colour of a metal", "method": {"name": "r²SCAN", "program": "dft", "known_error": "In our tests on 21 metals, its reflectance near 633 nm missed the measured one by 4 percentage points in the median, but by 19 to 28 in copper, TiN and AuAl₂, and in an earlier test by 38 in VN."}, "notes": ["The spectrum is that of independent particles, without local fields or spin–orbit coupling. The free electrons' damping isn't calculated, but taken as 0.1 eV. The transitions between bands are smeared by 0.1 eV, and their lifetimes, which would smooth peaks and dips, are left out.", "A reflectance is a flat surface's at normal incidence, and the colour is that of its mirror reflection in daylight. They and ε are means over polarisations. The film is free-standing and has that mean ε, and the sunlight is AM1.5G. The sphere is far smaller than the wavelength, and a value for a range is a mean over photon energy.", "The lowest plasmon is taken as the first energy at which ε₁ rises through zero with an ε₂ under 2, or under 5 if that zero is sharp. The strongest peak of energy loss can lie far higher. Over 8 eV ε₁ often grazes zero, so the plasmon can be many eV wide, and another zero could have counted. Its energy hasn't been tested against measurement."], "structure": {"cell": {"a": 10.219, "c": 8.08}, "sites": [["Ba", "3a", 0, 0, 0], ["Rh", "18g", 0.3658, 0, 0.5], ["Rh", "18h", 0.0898, 0.9102, 0.3669], ["B", "18h", 0.1437, 0.8563, 0.6249]], "relaxed_in": "r²SCAN", "starting_structure": "a calculated one from the Alexandria database"}, "values": {"unscreened_plasma_energy_of_free_electrons_eV": 3.17, "least_unscreened_plasma_energy_over_polarisations_eV": 2.93, "polarisation_of_plasmon_and_onset": "along c", "lowest_plasmon_eV": 23.98, "interband_onset_eV": null, "reflectance_percent": {"450 nm": 55, "550 nm": 56, "633 nm": 59, "650 nm": 59}, "permittivity_at_633_nm": {"ε1": -3.9, "ε2": 22}, "interband_ε2": {"0.5 eV": 94, "0.75 eV": 56, "1 eV": 39, "1.25 eV": 30, "1.5 eV": 28, "2 eV": 21, "3 eV": 15, "5 eV": 8.1}, "plasmonic_quality_−ε1/ε2_at_633_nm": 0.18, "colour_CIELAB": {"L*": 80, "a*": 1, "b*": 1, "C*": 1}, "sunlight_absorbed_by_an_opaque_piece_percent": 38, "daylight_through_a_10_nm_film_percent": 21, "width_of_hyperbolic_range_eV": 0.0, "absorption_of_a_small_sphere_in_water_um2_per_um3": {"400 to 700 nm": 14, "700 to 1350 nm": 4.8}, "mean_interband_ε2_from_800_to_2500_nm": 44}, "ground_state": {"method": "r²SCAN", "program": "dft", "energy_above_hull_meV_per_atom": 0, "magnetic_order": "none"}, "notes_on_the_results": {"notes": ["The free electrons' plasma energy is 3.17 eV (2.9 across c and 3.6 along c). The plasmon is given for light polarised along c, where the crystal conducts best. That polarisation's ε₁ first rises through zero at 4.78 eV, but with an ε₂ of 7.4 that is too damped to count as a plasmon. The lowest zero that is sharp, or has little loss, is the plasmon at 23.98 eV.", "For light polarised along c, the ε₂ of the transitions between bands is already over 1 at 0.3 eV, the lowest energy that is looked at, so no onset is given. A clear window, in which it stays under 1 just above the plasmon, is looked for only where the plasmon lies under 5 eV.", "At 633 nm, depending on the polarisation, it reflects 60% across c and 57% along c, a contrast of 3 points.", "The absorption of a small sphere of it in water has no strong, clear peak between 0.5 and 5 eV, but rises to 57 μm² per μm³ by 5 eV. The sphere's plasmon needs ε₁ near −3.5 and a small ε₂.", "From 5.41 eV to 6.29 eV, ε₁ is negative for one polarisation and positive for another, and that is the widest of several such stretches. But to count as hyperbolic it has to be larger in size than ε₂ in both, and no such range is 0.05 eV wide. Within that stretch it comes nearest at 6.04 eV, where ε is −0.98 + 5.8i across c and 0.94 + 7.2i along c."]}, "run_times": {"this_property": ["r²SCAN single point with independent-particle optics (19 atoms, 7×7×7 k-mesh, 262 bands, k·p interpolation between the k-points): 96 s on 16 vCPUs (Intel Xeon)."]}}